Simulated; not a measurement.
{"material": "amorphous As₁₉S₄₄Se₃₇", "nominal_atomic_percent": {"As": 19.0, "S": 44.0, "Se": 37.0}, "how_its_cells_were_made": "A learned potential (a NEP) cooled 6 melts of about 100 atoms (starting temperature 1200 K) at 0.7 K/ps, under 0.3 GPa, and another, PET-MAD, annealed them. VASP, in r²SCAN+rVV10 without spin, then relaxed each glass's atoms and volume at 0 K. The melts were cooled under a load, which was chosen to bring six trial glasses near their measured densities. So fast a quench leaves more disorder than a real glass has, and the composition may really crystallise or unmix.", "cell": "Number 1 of 6. One cell's values scatter about the glass's.", "atoms_in_the_cell": {"As": 18, "S": 43, "Se": 36}, "structure": {"method": "A learned potential's quench, last relaxed in r²SCAN+rVV10 by our DFT code.", "cubic_cell_side_angstrom": 14.015, "positions_angstrom": {"As": [[9.33, 1.05, 9.89], [7.47, 8.11, 10.52], [12.83, 8.94, 4.19], [2.38, 13.11, 1.83], [10.76, 2.03, 6.63], [9.55, 2.29, 0.56], [13.21, 7.65, 7.53], [13.2, 0.6, 3.56], [13.91, 13.82, 13.32], [4.69, 6.62, 13.19], [2.53, 6.25, 9.82], [2.66, 6.24, 2.21], [5.38, 3.28, 0.15], [13.85, 6.35, 0.27], [1.82, 8.83, 13.26], [1.41, 3.68, 8.3], [9.9, 8.6, 0.2], [6.16, 11.85, 13.42]], "S": [[5.4, 7.88, 9.49], [8.92, 3.19, 9.33], [2.48, 7.0, 7.66], [10.83, 0.51, 8.27], [3.34, 3.08, 3.77], [6.4, 9.57, 13.52], [3.52, 0.13, 7.48], [12.15, 3.63, 7.51], [4.46, 10.91, 8.43], [5.96, 6.92, 6.09], [7.0, 11.77, 11.31], [1.83, 11.8, 5.09], [0.78, 9.29, 11.29], [4.22, 7.55, 1.25], [10.9, 7.79, 3.79], [7.56, 11.98, 4.02], [3.25, 11.33, 0.69], [7.88, 6.63, 5.48], [1.51, 6.65, 12.72], [0.18, 1.74, 5.34], [0.25, 8.47, 0.93], [12.59, 0.48, 11.58], [2.51, 1.55, 12.91], [3.81, 4.54, 13.19], [12.25, 9.34, 6.34], [13.56, 12.0, 9.59], [12.17, 13.25, 0.72], [6.44, 2.35, 12.31], [11.4, 1.94, 3.29], [6.22, 13.52, 10.43], [0.66, 1.94, 13.77], [4.31, 9.45, 10.05], [12.23, 4.6, 5.74], [6.97, 0.75, 13.55], [12.11, 8.41, 9.4], [1.26, 8.64, 7.78], [6.89, 2.87, 3.35], [12.12, 12.59, 10.94], [9.08, 10.16, 1.59], [3.88, 13.67, 3.42], [3.93, 12.02, 12.88], [2.99, 0.65, 9.39], [3.88, 1.51, 0.45]], "Se": [[4.45, 4.8, 2.96], [6.25, 10.42, 7.37], [11.08, 11.48, 4.04], [12.7, 11.1, 0.82], [9.22, 11.31, 5.42], [11.94, 4.25, 12.15], [1.18, 11.33, 3.02], [5.51, 9.01, 5.57], [11.14, 7.05, 1.74], [3.61, 4.18, 9.2], [11.49, 9.99, 13.11], [0.21, 6.93, 4.56], [8.55, 4.31, 2.78], [11.81, 2.68, 1.22], [0.12, 3.81, 4.68], [3.98, 11.88, 4.71], [7.85, 1.36, 4.57], [6.98, 9.44, 1.63], [8.65, 3.08, 7.15], [8.34, 13.66, 2.94], [0.97, 1.52, 9.35], [7.03, 6.08, 13.58], [7.71, 6.41, 3.26], [9.11, 0.18, 13.41], [8.67, 7.49, 8.51], [3.67, 3.46, 5.97], [12.04, 6.56, 12.63], [12.38, 13.07, 5.23], [0.35, 5.2, 9.9], [4.95, 1.67, 6.75], [10.67, 6.75, 9.49], [7.44, 5.83, 11.28], [7.58, 13.8, 8.76], [1.34, 11.38, 10.7], [9.7, 3.69, 12.6], [2.38, 7.68, 4.12]]}}, "density": {"method": "The volume that VASP's r²SCAN+rVV10 gave after the learned potential's quench.", "known_error": "It was about 4% under the measured density in 32 chalcogenide glasses and films.", "g_per_cm3": 3.36}, "thermal_conductivity": {"method": "Calculated by the harmonic theory of Allen and Feldman, in r²SCAN+rVV10 without spin, by our plane-wave PAW DFT code. That relaxed the cell's atoms again at its volume, to 0.003 eV/Å, and found its force constants by perturbation theory, at 300 eV and Γ. They were interpolated to 4×4×4 wavevectors, with the long-ranged forces of the Born charges. A mode's diffusivity sums its couplings to the others by the heat flux, and we gave that sum's delta function a Gaussian's standard deviation of 0.49 meV, which is four spacings of the lower half of the modes. The modes have Bose–Einstein statistics, and the structure is frozen at every temperature. Anharmonicity, the long free paths of sound waves, any electrons' heat and a film's interfaces are left out.", "known_error": "It usually reads low, and it failed its check on changes. For about 35 chalcogenide glasses and films at room temperature, it gave a median of about 0.75 of the measured value, and 0.6 to 1.15 for eight in ten. Most bulk selenides read about 0.7, as did Ge₂Sb₂Te₅, the best-measured film, while one laboratory's films and two Te-rich glasses mostly read high. It followed the changes among bulk Ge–Ga–Se glasses, but among like tellurides it did worse than assuming none. Other temperatures are unchecked, and many such glasses soften or crystallise below 600 K.", "at_300_k_w_per_m_k": 0.141, "along_x_y_and_z_at_300_k_w_per_m_k": [0.14, 0.147, 0.136], "by_temperature_w_per_m_k": {"100 K": 0.13, "150 K": 0.136, "200 K": 0.139, "250 K": 0.14, "300 K": 0.141, "400 K": 0.142, "500 K": 0.143, "600 K": 0.143}}, "dielectric_response": {"method": "Perturbation theory in r²SCAN+rVV10 by our DFT code, on one shifted k-point, with the ions' part from the harmonic modes at Γ. One soft mode can dominate that part in a cell.", "known_error": "These weren't checked against measurements, and defect levels in a quenched cell's gap can inflate them. In 99 chalcogenide cells the electronic constant was a median 6% above that of a method in VASP, and the static one 9%. In this cell, the program warned that the k-points may be too few for this response.", "electronic_dielectric_constant": 6.23, "static_dielectric_constant": 7.6, "mean_born_charges_e": {"As": 1.75, "S": -0.59, "Se": -0.17}}, "run_times": ["r²SCAN+rVV10 relaxation, perturbation theory with a field and Allen–Feldman sums in our DFT code (97 atoms): 815 s on 16 vCPUs (AMD EPYC)."]}